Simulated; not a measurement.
{"formula": "Y3RuAl3Si2", "space_group": "P-62m", "property": "Bader charges", "method": {"name": "r²SCAN, with Bader's analysis of the density", "program": "our DFT code", "known_error": "In our tests on over 100 crystals, our DFT code's and VASP's mean charges of an element differed by 0.01 e in the median, and by about 0.3 e at most, in perchlorates, where our DFT code's match a calculation with all the electrons."}, "notes": ["A Bader charge is not an oxidation state: in a salt it's usually smaller, and in an alloy it also counts how the atoms share the space.", "Our own script averages the atoms' charges, and gives any maximum of the density on a bond between two like atoms of a non-metal or metalloid to those atoms.", "Electrons between the atoms, as in an electride, count as an atom's unless the density has a maximum there."], "values": {"mean_charges_e": {"Y": 1.6, "Ru": -3.56, "Al": 1.11, "Si": -2.3}, "mean_basin_volumes_Å3": {"Y": 15.4, "Ru": 33.7, "Al": 11.7, "Si": 29.9}}, "structure": {"cell": {"a": 6.894, "c": 4.247}, "sites": [["Y", "3f", 0.42, 0, 0], ["Ru", "1a", 0, 0, 0], ["Al", "3g", 0.7712, 0, 0.5], ["Si", "2d", "1/3", "2/3", 0.5]], "relaxed_in": "r²SCAN", "starting_structure": "a calculated one from the Alexandria database"}, "ground_state": {"method": "r²SCAN", "program": "our DFT code", "energy_above_hull_meV_per_atom": 0, "magnetic_order": "none"}, "run_times": {"this_property": ["Our DFT code, r²SCAN single point with Bader charges (9 atoms, 588 k-points): 26 s on 4 vCPUs (AMD EPYC)."]}}